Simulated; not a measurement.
{"material": "amorphous Hf₅₁Zr₂₉Lu₁₂Ti₈ oxide", "nominal_atomic_percent": {"Hf": 17.35, "Lu": 4.08, "O": 65.99, "Ti": 2.72, "Zr": 9.86}, "how_its_cells_were_made": "The learned potential PET-MAD-S 1.6 cooled 6 melts of about 101 atoms (starting temperature 4300 to 4500 K) at 96 to 290 K/ps, with its pressure corrected to DFT's, to 45% of their starting temperature, and then to 300 K in a few ps. VASP, in r²SCAN+rVV10 without spin, then relaxed each glass's atoms and volume at 0 K. Springs kept the hot anions from pairing. So fast a quench leaves more disorder than a real glass has, and the composition may really crystallise or unmix.", "cell": "Number 2 of 6. One cell's values scatter about the glass's.", "atoms_in_the_cell": {"Hf": 18, "Lu": 4, "O": 68, "Ti": 3, "Zr": 10}, "structure": {"method": "A learned potential's quench, last relaxed in r²SCAN+rVV10 by our DFT code.", "cubic_cell_side_angstrom": 10.827, "positions_angstrom": {"Hf": [[8.75, 3.5, 8.33], [2.01, 2.77, 1.62], [0.22, 7.4, 6.47], [1.38, 4.98, 3.99], [10.47, 0.15, 7.69], [6.46, 8.73, 3.46], [4.07, 3.32, 4.9], [1.99, 8.76, 8.87], [0.3, 9.33, 3.54], [9.17, 6.59, 3.69], [9.84, 1.79, 4.93], [8.16, 8.98, 6.3], [6.87, 1.04, 6.04], [7.66, 10.17, 9.41], [1.91, 7.08, 1.44], [9.54, 7.88, 0.93], [1.22, 2.95, 6.62], [10.22, 4.81, 0.36]], "Lu": [[2.98, 5.86, 7.43], [3.32, 8.13, 4.29], [1.82, 10.43, 0.9], [7.8, 6.65, 8.73]], "O": [[5.69, 9.35, 9.56], [1.87, 9.83, 4.71], [0.58, 10.41, 9.68], [4.11, 10.06, 0.64], [0.99, 9.43, 7.17], [8.29, 8.34, 10.3], [3.83, 6.62, 0.66], [2.18, 8.48, 10.77], [0.38, 1.43, 1.33], [2.4, 4.43, 5.69], [0.26, 6.68, 0.21], [9.14, 7.25, 7.13], [8.99, 5.96, 1.64], [3.36, 10.33, 8.39], [8.51, 8.51, 2.63], [5.99, 6.66, 10.11], [5.28, 2.27, 6.23], [3.34, 3.87, 0.47], [1.88, 4.15, 8.15], [2.54, 1.5, 10.6], [10.01, 3.24, 6.84], [2.12, 7.06, 5.76], [5.29, 7.27, 4.49], [0.69, 4.52, 2.06], [6.66, 10.29, 7.43], [9.34, 1.42, 8.77], [10.5, 9.63, 1.49], [6.62, 3.8, 9.69], [6.46, 7.74, 7.13], [7.73, 7.49, 4.82], [2.63, 6.33, 3.16], [6.39, 4.03, 1.39], [9.29, 5.28, 9.37], [8.92, 0.38, 6.26], [2.08, 8.83, 2.46], [8.57, 0.38, 0.11], [7.93, 5.03, 4.15], [5.94, 8.0, 1.59], [2.82, 3.54, 3.31], [1.18, 7.03, 8.24], [4.15, 2.25, 8.73], [4.65, 9.65, 3.48], [1.11, 1.71, 8.31], [0.07, 7.38, 2.77], [4.17, 9.46, 6.13], [9.06, 9.55, 8.12], [5.25, 1.67, 0.76], [6.49, 1.01, 9.58], [3.79, 7.75, 8.34], [7.89, 2.25, 4.74], [10.03, 0.27, 3.64], [0.92, 3.51, 10.51], [10.6, 5.94, 4.99], [8.09, 2.08, 2.1], [9.17, 3.09, 10.56], [0.38, 3.17, 4.55], [7.07, 10.06, 4.9], [7.29, 4.96, 7.36], [5.32, 2.04, 3.65], [5.48, 4.58, 4.16], [10.05, 8.69, 5.14], [2.85, 1.85, 5.86], [4.17, 4.72, 9.08], [7.33, 2.37, 7.52], [4.79, 4.9, 6.5], [0.54, 0.95, 6.03], [6.77, 10.51, 2.25], [2.79, 1.0, 2.37]], "Ti": [[5.0, 8.07, 0.17], [2.76, 3.26, 9.55], [5.07, 8.93, 7.64]], "Zr": [[5.61, 3.55, 7.85], [4.52, 0.56, 9.92], [0.02, 1.64, 10.2], [7.17, 2.31, 0.22], [2.54, 10.76, 6.33], [6.41, 5.9, 5.46], [4.74, 0.49, 2.39], [6.91, 3.42, 3.27], [5.09, 5.01, 0.07], [8.69, 0.08, 2.06]]}}, "density": {"method": "The volume that VASP's r²SCAN+rVV10 gave after the learned potential's quench.", "known_error": "It was 4% from the measured density (root mean square) in 45 oxide glasses and dense films.", "g_per_cm3": 7.92}, "thermal_conductivity": {"method": "Calculated by the harmonic theory of Allen and Feldman, in r²SCAN+rVV10 without spin, by our plane-wave PAW DFT code. That relaxed the cell's atoms again at its volume, to 0.003 eV/Å, and found its force constants by perturbation theory, at 500 eV and Γ. They were interpolated to 4×4×4 wavevectors, with the long-ranged forces of the Born charges. A mode's diffusivity sums its couplings to the others by the heat flux, and we gave that sum's delta function a Gaussian's standard deviation of 1.1 meV, which is four spacings of the lower half of the modes. The modes have Bose–Einstein statistics, and the structure is frozen at every temperature. Anharmonicity, the long free paths of sound waves, any electrons' heat and a film's interfaces are left out.", "known_error": "It usually reads low, and it failed its check on films. For about 55 bulk oxide glasses at room temperature, it gave a median 0.8 of the measured value, and 0.65 to 1.1 for eight in ten. About a quarter of those were measured as diffusivities, which we multiplied by our own heat capacities. For 19 oxide and nitride films the median was 0.8 too, but that range was 0.5 to 1.6, and it predicted the changes between one laboratory's films no better than assuming none. In–Zn and In–Ga–Zn oxides read 0.45 to 0.75, and no oxide of Hf or Zr could be checked. Other temperatures are nearly unchecked, and the cold values can be much lower still, as Si₃N₄'s was at 100 K.", "at_300_k_w_per_m_k": 0.867, "along_x_y_and_z_at_300_k_w_per_m_k": [0.882, 0.837, 0.882], "by_temperature_w_per_m_k": {"100 K": 0.41, "150 K": 0.579, "200 K": 0.708, "250 K": 0.801, "300 K": 0.867, "400 K": 0.949, "500 K": 0.995, "600 K": 1.02}}, "dielectric_response": {"method": "Perturbation theory in r²SCAN+rVV10 by our DFT code, on a shifted 2×2×2 mesh, with the ions' part from the harmonic modes at Γ. One soft mode can dominate that part in a cell.", "known_error": "These weren't themselves checked against measurements. In 356 oxide cells both constants were a median 2% above those of a method in VASP, whose static constant erred by about 25% against measured oxides. That one was 1.6 to 1.8 times too high for five of nine films with much La or Zr, and only 0.4 to 0.6 of the four highest measured constants, those of Nb₂O₅, SrTa₂O₆, LaLuO₃ and a bismuth borate.", "electronic_dielectric_constant": 4.52, "static_dielectric_constant": 21.3, "mean_born_charges_e": {"Hf": 5.05, "Lu": 3.97, "O": -2.52, "Ti": 4.61, "Zr": 5.06}}, "notes_on_the_results": {"remarks": ["2 of the 6 melts showed Bragg peaks at first, and ended amorphous only when cooled again, faster."]}, "run_times": ["r²SCAN+rVV10 relaxation, perturbation theory with a field and Allen–Feldman sums in our DFT code (103 atoms): 839 s on 16 vCPUs (AMD EPYC)."]}